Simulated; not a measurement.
{"formula": "C24H30Ho2O18P6", "space_group": "P-1", "property": "relaxed structure and formation energy", "method": {"name": "r²SCAN+rVV10", "program": "our DFT code", "known_error": "On molecular and organic crystals with hydrogen in our tests, none with a Hubbard U, it put 14 formation energies 0.1 eV per atom below their measured enthalpies, and made volumes 5% too small, on average. Its competing phases and elements may have used any of our builds. Put on one zero, their energies agreed within 0.13 meV per atom in nine of ten, but about one magnetic run in fifty ended in another state."}, "notes": ["The hull is built from a list of measured and predicted phases of these elements, in the same method. Most of those were relaxed by a learned potential and then loosely by DFT, which in a few left the potential's cell as it was.", "The formation energy leaves out zero-point energy, which matters with so much hydrogen.", "An organic compound can lie far above the hull and still keep, since its bonds change only over high barriers.", "The groups are judged by their atoms' distances, and leave out bonds to metals.", "A label such as H1 counts that element's sites, in the structure's order.", "Our list of phases has no other structure of this formula, so none was compared.", "Ho is calculated as trivalent, with its 4f electrons held in the core, so their moment and levels are left out. Its PAW file is pslibrary's, regenerated with an added f projector that was set by agreement with VASP.", "Holding 4f in the core leaves false steps in formation energy from one lanthanide to the next. In our tests against measurement, and relative to La₂O₃, the sesquioxides in plain r²SCAN are bound too weakly by 0.4 eV for each Pr, 0.25 for Nd and 0.1 for Sm, and too strongly by up to 0.1 for Tb to Er and 0.2 for Tm. Gd's and Lu's, with 4f in the valence, are 0.15 and 0.2 too weak on that scale. The steps are smaller in alloys. The energy above the hull mostly cancels these steps. A frozen 4f shell overstates the lanthanides' contraction. In our r²SCAN tests against measured cells, insulators' volumes were typically 2% too large with Pr or Nd and 1 to 2% too small with Dy to Tm, against 0.5% too large with Y, La or Lu.", "The gap in r²SCAN+rVV10 is usually too narrow, but the 4f levels that are left out, above all Pr's and Tb's, can really lie inside a wide gap, and make the real one narrower still."], "values": {"formation_energy_eV_per_atom": -0.938, "energy_above_hull_meV_per_atom": 85, "band_gap_eV": 4.14, "gap_is_direct": false, "least_direct_gap_eV": 4.23, "density_g_per_cm3": 2.3, "volume_Å3_per_atom": 10.14, "magnetic_order_without_4f_moments": "none", "covalent_groups_of_non_metals_per_formula_unit": {"C8H10O6P2": 3}, "dimensions_of_bonding": 3, "is_polar": false, "nearest_neighbours_Å": {"H–O": 0.99, "H–C": 1.08, "C–C": 1.39, "P–O": 1.51, "Ho–O": 2.17}, "neighbours": {"Ho": "6 O at 2.17 to 2.31 Å [HoO₆ octahedron, angles 83 to 100°]", "H1, H3, H4, H5, H6, H7, H8, H9, H11, H12, H14 and H15": "1 C at 1.08 to 1.10 Å", "H2, H10 and H13": "1 O at 0.99 to 1.01 Å, facing 1 O at 1.57 to 1.65 Å (O–H···O 171 to 173°)", "C1, C2, C5, C7, C9 and C12": "1 H at 1.08 to 1.09 Å and 2 C at 1.39 to 1.40 Å (C–C–C 120 to 122°)", "C3, C8 and C10": "3 C at 1.39 to 1.51 Å", "C4, C6 and C11": "2 H at 1.09 to 1.10 Å (107 to 108° apart), 1 C at 1.50 to 1.51 Å and 1 P at 1.79 to 1.80 Å (C–C–P 112 to 113°)", "P1, P2 and P3": "3 O at 1.51 to 1.61 Å and 1 C at 1.79 to 1.80 Å", "O1, O3, O4, O5, O6 and O7": "1 P at 1.51 to 1.53 Å and 1 Ho at 2.17 to 2.31 Å", "O2, O8 and O9": "1 H at 0.99 to 1.01 Å and 1 P at 1.57 to 1.61 Å"}, "lowest_mixture_of_other_formulas": [{"formula": "CH4", "space_group": "I-43m", "share_of_atoms": 0.449, "formation_energy_eV_per_atom": -0.258, "structure_is_from": "the Materials Project"}, {"formula": "HoHP4O12", "space_group": "P2_1/c", "share_of_atoms": 0.281, "formation_energy_eV_per_atom": -2.548, "structure_is_from": "the Materials Project"}, {"formula": "C", "share_of_atoms": 0.21}, {"formula": "HoPO4", "space_group": "I4_1/amd", "share_of_atoms": 0.056, "formation_energy_eV_per_atom": -3.39, "structure_is_from": "the Materials Project"}, {"formula": "P", "share_of_atoms": 0.003}], "energy_above_that_mixture_meV_per_atom": 85}, "structure": {"cell": {"a": 8.88, "b": 9.276, "c": 12.012, "alpha": 67.93, "beta": 70.11, "gamma": 65.03}, "sites": [["Ho", "2i", 0.1601, 0.1994, 0.0061], ["H", "2i", 0.0364, 0.7506, 0.4955], ["H", "2i", 0.1015, 0.9355, 0.781], ["H", "2i", 0.0885, 0.8644, 0.6084], ["H", "2i", 0.1269, 0.3937, 0.316], ["H", "2i", 0.1696, 0.5385, 0.6972], ["H", "2i", 0.1821, 0.0794, 0.4355], ["H", "2i", 0.2465, 0.7406, 0.3051], ["H", "2i", 0.2926, 0.592, 0.2285], ["H", "2i", 0.3042, 0.2518, 0.6014], ["H", "2i", 0.3306, 0.8383, 0.9969], ["H", "2i", 0.3833, 0.4271, 0.7068], ["H", "2i", 0.3693, 0.956, 0.7034], ["H", "2i", 0.4153, 0.6584, 0.8953], ["H", "2i", 0.3983, 0.47, 0.4334], ["H", "2i", 0.42, 0.1842, 0.3158], ["C", "2i", 0.0195, 0.6405, 0.4979], ["C", "2i", 0.0718, 0.4407, 0.3966], ["C", "2i", 0.0929, 0.5831, 0.3932], ["C", "2i", 0.1899, 0.6753, 0.2804], ["C", "2i", 0.2214, 0.8369, 0.561], ["C", "2i", 0.2844, 0.5485, 0.704], ["C", "2i", 0.2736, 0.9585, 0.4646], ["C", "2i", 0.3387, 0.6806, 0.5989], ["C", "2i", 0.4379, 0.2268, 0.5567], ["C", "2i", 0.4442, 0.9289, 0.4051], ["C", "2i", 0.5008, 0.9381, 0.698], ["C", "2i", 0.5092, 0.6509, 0.5387], ["P", "2i", 0.056, 0.8292, 0.1767], ["P", "2i", 0.2397, 0.5809, 0.8518], ["P", "2i", 0.4871, 0.0647, 0.1548], ["O", "2i", 0.0171, 0.2557, 0.8662], ["O", "2i", 0.0891, 0.0547, 0.7444], ["O", "2i", 0.0993, 0.7474, 0.8596], ["O", "2i", 0.157, 0.9326, 0.0729], ["O", "2i", 0.1911, 0.4386, 0.9494], ["O", "2i", 0.3029, 0.1143, 0.1522], ["O", "2i", 0.3959, 0.0951, 0.8781], ["O", "2i", 0.4137, 0.5796, 0.8586], ["O", "2i", 0.4405, 0.7915, 0.9403]], "relaxed_in": "r²SCAN+rVV10", "before_relaxation": {"source": "a measured one from the Crystallography Open Database", "space_group": "P-1", "cell": {"a": 9.04, "b": 9.43, "c": 12.076, "alpha": 67.77, "beta": 70.81, "gamma": 64.98}, "sites": [["Ho", "2i", 0.1628, 0.1972, 0.006], ["H", "2i", 0.001, 0.7495, 0.4912], ["H", "2i", 0.0901, 0.9485, 0.7759], ["H", "2i", 0.1032, 0.8651, 0.5824], ["H", "2i", 0.1415, 0.3915, 0.3351], ["H", "2i", 0.17, 0.5587, 0.6828], ["H", "2i", 0.1968, 0.0612, 0.4227], ["H", "2i", 0.2341, 0.7302, 0.3112], ["H", "2i", 0.2739, 0.6005, 0.241], ["H", "2i", 0.3286, 0.2499, 0.5857], ["H", "2i", 0.3487, 0.8303, 0.98], ["H", "2i", 0.3584, 0.4505, 0.6957], ["H", "2i", 0.3797, 0.9654, 0.6969], ["H", "2i", 0.3976, 0.6506, 0.8745], ["H", "2i", 0.4233, 0.4481, 0.4285], ["H", "2i", 0.4351, 0.1634, 0.3174], ["C", "2i", 0.0015, 0.6472, 0.4941], ["C", "2i", 0.0844, 0.4368, 0.402], ["C", "2i", 0.0878, 0.5853, 0.3945], ["C", "2i", 0.1827, 0.6785, 0.2836], ["C", "2i", 0.2189, 0.8406, 0.5481], ["C", "2i", 0.2718, 0.5585, 0.697], ["C", "2i", 0.275, 0.9579, 0.4533], ["C", "2i", 0.3308, 0.6873, 0.5936], ["C", "2i", 0.4445, 0.226, 0.5522], ["C", "2i", 0.4438, 0.9265, 0.4024], ["C", "2i", 0.4962, 0.9438, 0.6983], ["C", "2i", 0.4987, 0.656, 0.542], ["P", "2i", 0.0552, 0.8339, 0.1769], ["P", "2i", 0.2272, 0.584, 0.8458], ["P", "2i", 0.4943, 0.0661, 0.1527], ["O", "2i", 0.0162, 0.2445, 0.8697], ["O", "2i", 0.0881, 0.0514, 0.7473], ["O", "2i", 0.0886, 0.7454, 0.8561], ["O", "2i", 0.1582, 0.9331, 0.0786], ["O", "2i", 0.1846, 0.4398, 0.938], ["O", "2i", 0.315, 0.1214, 0.145], ["O", "2i", 0.3936, 0.0908, 0.8797], ["O", "2i", 0.3964, 0.5821, 0.8555], ["O", "2i", 0.4296, 0.795, 0.9353]]}}, "measured": ["Measured at 150 K: a = 9.040 Å, b = 9.430 Å, c = 12.076 Å, α = 67.77°, β = 70.81° and γ = 64.98° (Yang et al., Dalton transactions, 2021; COD 7706155). The relaxed volume is 4.0% smaller. In the measured cell, the relaxed fractional coordinates put every atom but H within 0.17 Å of its measured place, and every H within 0.38 Å. A measured place of H is often rough, above all where it was found with X-rays, which hardly see H and put it too near the atom that it is bonded to."], "notes_on_the_results": {"notes": ["DFT reaches this structure both by itself and after a learned potential has taken the relaxation's first steps. No distortion of lower symmetry was looked for, except any that an order of spins or orbitals brings, so the crystal may be unstable against one.", "Through its 6 O, Ho shares corners with 6 P. Through its 1 C and 3 O, each P shares corners with 2 Ho.", "The formation energy is relative to hcp Ho (taken without spin, though weak 5d moments would lower that metal by about 20 meV per atom in r²SCAN with 4f frozen), H₂ molecules, graphite, black P (measured enthalpies usually start from red P or else from white P, which lies higher) and O₂ molecules.", "No moments survive from a start with parallel spins.", "The band gap is indirect, from the zone-boundary point k = (0.5, 0, 0) to the zone-boundary point k = (0, 0.5, 0). The least direct gap lies at Γ. Here k is in the reciprocal axes of the conventional cell."]}, "run_times": {"relaxation_and_ground_state": ["The learned potential PET-OMat, first guess at the structure, which DFT may not use (80 atoms): 49 s on 4 vCPUs (AMD EPYC).", "Our DFT code, r²SCAN+rVV10 single point, 3 runs (80 atoms): from 16 s (12 k-points, spin-polarised) to 34 s (60 k-points) on 16 vCPUs (AMD EPYC), summing to 71 s.", "Our DFT code, r²SCAN+rVV10 relaxation, 2 runs (80 atoms, 12 k-points): 41 s (12 steps) and 58 s (13 steps) on 16 vCPUs (AMD EPYC).", "Our DFT code, r²SCAN+rVV10 single point with band energies, 3 runs (80 atoms, 12 k-points): from 25 s (bands at 30 k-points) to 43 s (bands at 69 k-points) on 16 vCPUs (AMD EPYC), summing to 1.7 min.", "Together these used 76 vCPU-minutes."]}}